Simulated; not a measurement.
{"formula": "Na3Si17", "space_group": "Fd-3m", "property": "relaxed structure and ground state", "method": {"name": "r²SCANh", "program": "dft", "in_general": "The crystal is relaxed with density functional theory in a plane-wave PAW code, using r²SCANh, a hybrid of r²SCAN with a tenth of exact exchange, with spin. DFT starts from a learned potential's guess (PET-MAD or PET-OMat) where that lies near the starting structure, and from the starting structure too where the guess goes far. A few collinear magnetic orders are tried wherever a moment survives, and the relaxation keeps the starting symmetry unless such an order lowers it. All this is at 0 K, for perfectly ordered crystals, without zero-point energy, spin–orbit coupling, a Hubbard U or long-range dispersion forces. Here r²SCAN relaxes each crystal first and searches its magnetic orders. r²SCANh then relaxes it again on a coarser k-mesh, and its energy is corrected to the usual mesh by the change that r²SCAN shows between the two. That leaves an error of about 2 meV per atom in an insulator, and up to 20 in a metal. Where both functionals give a crystal no moments and a gap of over 0.15 eV, and r²SCAN shows that the coarser mesh displaces its structure, that is corrected in the same way."}, "notes": ["r²SCANh began from r²SCAN's result, and ran on a coarser k-mesh. Its energy is corrected to the usual mesh by the change that r²SCAN shows between the two, which in a metal leaves it uncertain by 5 to 20 meV per atom."], "structure": {"origin_choice": 2, "cell": {"a": 14.683}, "sites": [["Na", "8a", 0.125, 0.125, 0.125], ["Na", "16d", 0.5, 0.5, 0.5], ["Si", "8b", 0.375, 0.375, 0.375], ["Si", "32e", 0.282, 0.282, 0.282], ["Si", "96g", 0.0672, 0.0672, 0.8712]], "relaxed_in": "r²SCANh", "starting_structure": "a measured one from the Crystallography Open Database", "before_relaxation": {"space_group": "Fd-3m", "origin_choice": 2, "cell": {"a": 14.716}, "sites": [["Na", "8a", 0.125, 0.125, 0.125], ["Na", "16d", 0.5, 0.5, 0.5], ["Si", "8b", 0.375, 0.375, 0.375], ["Si", "32e", 0.282, 0.282, 0.282], ["Si", "96g", 0.0674, 0.0674, 0.8712]]}}, "values": {"volume_Å3_per_atom": 19.79, "density_g_per_cm3": 2.29, "formation_energy_eV_per_atom": 0.015, "band_gap_eV": 0.0, "magnetic_order": "none"}, "measured": ["Measured at an unlisted temperature: a = 14.716 Å (Stefanoski et al., Crystal Growth & Design, 2013; COD 4507227). The relaxed volume is 0.7% smaller. In the measured cell, the relaxed fractional coordinates put every atom within 0.01 Å of its measured place."], "notes_on_the_results": {"notes": ["Relaxed Na₃Si₁₇: space group Fd-3m, 40 atoms in the primitive cell, 19.79 Å³ per atom, 2.29 g/cm³", "Neighbours: Na1 has 28 Si (12 at 3.92 and 16 at 3.99 Å). Na2 has 20 Si (2 at 3.18, 6 at 3.27 and 12 at 3.37 Å). Si1 has 4 Si at 2.37 Å and 4 Na at 3.18 Å. Si2 has 4 Si at 2.37 Å and 3 Na at 3.27 Å. Si3 has 4 Si (2 at 2.35, 1 at 2.37 and 1 at 2.40 Å) and 2 Na at 3.37 Å [2 more Na at 3.92 to 3.99 Å].", "Formation energy: 0.015 eV per atom, from bcc Na (space group Im-3m) and Si (space group Fd-3m).", "Magnetism: no moments.", "r²SCAN had relaxed the crystal to 19.92 Å³ per atom.", "Band gap (r²SCANh): none, so it is a metal."]}, "run_times": {"this_calculation": ["The learned potential PET-MAD, first guess at the structure, which DFT may not use (40 atoms): 10 s on 4 vCPUs (Intel Xeon).", "r²SCAN single point, 2 runs (40 atoms, 16 k-points): 13 s and 22 s (spin-polarised) on 4 vCPUs.", "r²SCAN single point, 3 runs (40 atoms): from 8 s (4×4×4 k-mesh, light settings) to 17 s (4×4×4 k-mesh, spin-polarised, light settings) on 16 vCPUs (AMD EPYC), summing to 33 s.", "r²SCAN relaxation, 2 runs (40 atoms): 9 s (4×4×4 k-mesh, 5 steps) and 14 s (5×5×5 k-mesh, 3 steps) on 16 vCPUs (AMD EPYC).", "r²SCANh relaxation (40 atoms, 16 k-points, 4 steps): 3.1 min on 16 vCPUs (AMD EPYC).", "Together these used 67 vCPU-minutes."]}}